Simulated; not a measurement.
{"formula": "Y0.25Zr0.75B2", "space_group": "P6/mmm", "property": "random alloy", "of": {"alloy": "Y1-xZrxB2", "x": 0.75}, "method": {"name": "r²SCAN on a special quasirandom cell of 60 atoms, at 0 K and without the entropy of mixing", "program": "The DFT code, and icet 4.0 for the arrangement", "known_error": "We have no test on such alloys, and in our tests on eight alloys of two metals, the mixing energy missed the measured or fitted one by 17 meV per atom on average, and by 48 in Cu–Au."}, "notes": ["Neither end member was found to have moments, and the cell was calculated without spin.", "The distances are means over each shared site's 12 nearest atoms.", "The formation energy is relative to hcp Y (ferromagnetic in r²SCAN, unlike the real metal; the moments lower that metal by about 40 meV per Y atom), ω-Zr (lower in r²SCAN than its usual form) and α-rhombohedral B."], "structure": {"cell": {"a": 3.197, "c": 3.626}, "sites": [[{"Y": 0.25, "Zr": 0.75}, "1a", 0, 0, 0], ["B", "2d", "1/3", "2/3", 0.5]], "relaxed_in": "r²SCAN", "starting_structure": "one between the relaxed YB2 and ZrB2, both begun in the structure of YB2, which is a measured one from the Crystallography Open Database"}, "values": {"mixing_energy_meV_per_atom": 8.7, "interaction_parameter_eV_per_shared_site": 0.139, "formation_energy_eV_per_atom": -0.946, "density_g_per_cm3": 5.81, "volume_Å3_per_atom": 10.7, "volume_above_vegards_law_percent": -0.3, "mean_nearest_neighbour_distances_Å": {"Y–B": 2.61, "Zr–B": 2.58}}, "ground_state": {"method": "r²SCAN", "program": "dft", "energy_above_hull_meV_per_atom": 11}, "notes_on_the_results": {"notes": ["The mixing energy takes the end members on the cell's own k-points, and would be 8.5 meV per atom with them on their usual meshes. In our tests on small cells of metals, the k-points left errors of up to 4 meV per atom in the mixing energy.", "The structure is the supercell's average, in YB2's symmetry, and the atoms lie up to 0.08 Å from its sites. A learned potential took the relaxation's first steps, and DFT finished it."]}, "run_times": {"this_property": ["r²SCAN single point, 5 runs (3 atoms): from 3 s (294 k-points, spin-polarised) to 21 s (3,600 k-points) on 4 vCPUs (AMD EPYC), summing to 33 s.", "r²SCAN relaxation, 2 runs (3 atoms): 4 s (1,210 k-points, 5 steps) and 7 s (6,800 k-points, 4 steps) on 4 vCPUs (AMD EPYC).", "r²SCAN single point with band energies (3 atoms, 1,440 k-points, bands at 414 k-points): 4 s on 4 vCPUs (AMD EPYC).", "The learned potential PET-MAD, first guess at the structure, which DFT may not use (3 atoms): 9 s on 4 vCPUs (AMD EPYC).", "r²SCAN single point, 5 runs (3 atoms): from 5 s (7×7×7 k-mesh, spin-polarised) to 35 s (3,600 k-points) on 4 vCPUs (Intel Xeon), summing to 59 s.", "r²SCAN single point (60 atoms, 180 k-points): 2.0 min on 16 vCPUs (Intel Xeon).", "r²SCAN relaxation, 2 runs (3 atoms, 5 steps): 11 s (1,584 k-points) and 35 s (8,379 k-points) on 4 vCPUs (Intel Xeon).", "r²SCAN relaxation (60 atoms, 4×4×4 k-mesh, 4 steps): 97 s on 16 vCPUs (Intel Xeon).", "r²SCAN single point with band energies (3 atoms, 1,584 k-points, bands at 500 k-points): 9 s on 4 vCPUs (Intel Xeon).", "The learned potential PET-MAD, relaxations of the shaken end members, with the choice of their supercell (60 atoms): 26 s on 4 vCPUs (AMD EPYC).", "icet and the learned potential PET-MAD, search for a special quasirandom structure, and its relaxation to start DFT from (60 atoms): 23 s on 4 vCPUs (AMD EPYC).", "Together these used 72 vCPU-minutes.", "Its runs, timed or not, include those on its pure end members."]}}